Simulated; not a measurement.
{"formula": "La6Ni2Au", "space_group": "Immm", "property": "Bader charges", "method": {"name": "r²SCAN, with Bader's analysis of the density", "program": "our DFT code", "known_error": "In our tests on over 100 crystals, our DFT code's and VASP's mean charges of an element differed by 0.01 e in the median, and by about 0.3 e at most, in perchlorates, where our DFT code's match a calculation with all the electrons."}, "notes": ["Sites are numbered by element in the order of the structure's list, and are given only where an element's atoms differ by 0.05 e or more.", "A Bader charge is not an oxidation state: in a salt it's usually smaller, and in an alloy it also counts how the atoms share the space.", "Our own script averages the atoms' charges, and gives any maximum of the density on a bond between two like atoms of a non-metal or metalloid to those atoms.", "Electrons between the atoms, as in an electride, count as an atom's unless the density has a maximum there.", "The values leave out spin–orbit coupling."], "structure": {"cell": {"a": 9.374, "b": 10.39, "c": 10.554}, "sites": [["La", "8l", 0, 0.2914, 0.203], ["La", "8m", 0.2099, 0, 0.1678], ["La", "8n", 0.3069, 0.3259, 0], ["Ni", "4g", 0, 0.1281, 0], ["Ni", "4i", 0, 0, 0.3646], ["Au", "2b", 0, 0.5, 0.5], ["Au", "2d", 0.5, 0, 0.5]], "relaxed_in": "r²SCAN", "starting_structure": "a calculated one from the Alexandria database"}, "values": {"mean_charges_e": {"La": 0.82, "Ni": -1.46, "Au": -2.0}, "charges_of_unlike_sites_e": {"La1": 0.66, "La2": 0.88, "La3": 0.91, "Ni1": -1.37, "Ni2": -1.54}, "mean_basin_volumes_Å3": {"La": 28.7, "Ni": 22.9, "Au": 38.8}}, "ground_state": {"method": "r²SCAN", "program": "our DFT code", "energy_above_hull_meV_per_atom": 15, "magnetic_order": "none"}, "run_times": {"this_property": ["Our DFT code, r²SCAN single point with Bader charges (18 atoms, 192 k-points): 33 s on 16 vCPUs (AMD EPYC)."]}}